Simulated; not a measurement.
{"formula": "BaSrZr2O6", "space_group": "Cmmm", "property": "refractive index and optical absorption", "method": {"name": "r²SCAN by independent particles, moved to HSE06's gap, without excitons, local fields, phonons or spin–orbit coupling", "program": "dft", "known_error": "In our tests on 54 crystals with direct gaps over 1.2 eV, it missed the refractive index measured below the gap by 3% on average, while Abbe numbers were about a quarter too high, and absorption near the edge was often only half the measured."}, "notes": ["The remaining notes are on the crystal's structure and ground state.", "The gap in r²SCAN is typically 20 to 30% too narrow, by our tests."], "values": {"refractive_index_at_long_wavelengths": 2.01, "electronic_permittivity": 4.03, "refractive_index_at_589_nm": 2.05, "refractive_index_at_589_nm_by_polarisation": {"along a": 2.05, "along b": 2.04, "along c": 2.05}, "birefringence_at_long_wavelengths": 0.008, "birefringence_at_589_nm": 0.009, "abbe_number": 37, "onset_of_direct_absorption_at_1_per_μm_eV": 5.11, "onset_above_band_gap_eV": 0.41, "onset_of_direct_absorption_at_10_per_μm_eV": 5.64, "direct_absorption_at_589_nm_per_μm": 0, "efficiency_of_an_ideal_solar_cell_0.5_μm_thick_by_direct_absorption_percent": 0.0}, "structure": {"cell": {"a": 8.279, "b": 8.332, "c": 4.196}, "sites": [["Ba", "2a", 0, 0, 0], ["Sr", "2b", 0.5, 0, 0], ["Zr", "4f", 0.25, 0.25, 0.5], ["O", "4e", 0.25, 0.25, 0], ["O", "4h", 0.2881, 0, 0.5], ["O", "4j", 0, 0.218, 0.5]], "relaxed_in": "r²SCAN", "starting_structure": "a calculated one from the Materials Project"}, "ground_state": {"method": "r²SCAN", "program": "dft", "energy_above_hull_meV_per_atom": 22, "magnetic_order": "none"}, "notes_on_the_results": {"notes": ["Every transition is moved up by 1.01 eV, which makes the least direct gap 4.97 eV, as in HSE06. The band gap in HSE06 is 4.69 eV, and without phonons nothing is absorbed between the two.", "The transition across r²SCAN's least direct gap, at Γ, is forbidden or nearly so: its Kane energy 2|p|²/m is under 0.01 eV. The first transition at that point whose mean Kane energy is 1 eV or more lies 0.07 eV higher.", "Some polarisation reaches 1 per μm at 5.07 eV, and at 5.21 eV all of them do, a spread of 0.14 eV. By axis, it is first reached at 5.10 eV along a, 5.21 eV along b and 5.07 eV along c.", "Up to 12 eV, the mean ε₂, smoothed, has peaks of 7.1 at 7.9 eV, 5.8 at 9.6 eV and 5.6 at 10.9 eV.", "The onsets share the error of HSE06's gap. In our tests on crystals other than halides to which it gave 4 to 6 eV, HSE06 missed 14 measured band gaps by 0.4 eV on average, nearly always too narrow, and 28 edges of absorption by as much, either way."]}, "run_times": {"this_property": ["HSE06 single point with band energies (10 atoms, 54 k-points, bands at 7 k-points): 14 s on 16 vCPUs (AMD EPYC).", "r²SCAN single point with independent-particle optics, 2 runs (10 atoms, 128 k-points): 18 s (1 k-point for the optics, 39 empty bands) and 2.5 min (52 empty bands) on 4 vCPUs (AMD EPYC).", "Together these used 15 vCPU-minutes."]}}